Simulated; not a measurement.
{"formula": "CaWO4", "space_group": "I4_1/a", "property": "relaxed structure and ground state", "method": {"name": "r²SCANh", "program": "dft", "in_general": "The crystal is relaxed with density functional theory in a plane-wave PAW code, using r²SCANh, a hybrid of r²SCAN with a tenth of exact exchange, with spin. DFT starts from a learned potential's guess (PET-MAD or PET-OMat) where that lies near the starting structure, and from the starting structure too where the guess goes far. A few collinear magnetic orders are tried wherever a moment survives, and the relaxation keeps the starting symmetry unless such an order lowers it. All this is at 0 K, for perfectly ordered crystals, without zero-point energy, spin–orbit coupling, a Hubbard U or long-range dispersion forces. Here r²SCAN relaxes each crystal first and searches its magnetic orders. r²SCANh then relaxes it again on a coarser k-mesh, and its energy is corrected to the usual mesh by the change that r²SCAN shows between the two. That leaves an error of about 2 meV per atom in an insulator, and up to 20 in a metal. Where both functionals give a crystal no moments and a gap of over 0.15 eV, and r²SCAN shows that the coarser mesh displaces its structure, that is corrected in the same way."}, "structure": {"origin_choice": 2, "cell": {"a": 5.233, "c": 11.321}, "sites": [["Ca", "4a", 0, 0.25, 0.125], ["W", "4b", 0, 0.25, 0.625], ["O", "16f", 0.1532, 0.009, 0.7108]], "relaxed_in": "r²SCANh", "starting_structure": "a measured one from the Crystallography Open Database", "before_relaxation": {"space_group": "I4_1/a", "origin_choice": 2, "cell": {"a": 5.243, "c": 11.374}, "sites": [["Ca", "4a", 0, 0.25, 0.125], ["W", "4b", 0, 0.25, 0.625], ["O", "16f", 0.1488, 0.0038, 0.7159]]}}, "values": {"volume_Å3_per_atom": 12.92, "density_g_per_cm3": 6.17, "formation_energy_eV_per_atom": -2.854, "band_gap_eV": 5.53, "least_direct_gap_eV": 5.53, "magnetic_order": "none"}, "measured": ["Measured at an unlisted temperature: a = 5.243 Å and c = 11.374 Å (Hazen et al., Journal of Physics and Chemistry of Solids, 1985; COD 9009627). The relaxed volume is 0.8% smaller. In the measured cell, the relaxed fractional coordinates put every atom within 0.07 Å of its measured place."], "notes_on_the_results": {"notes": ["Relaxed CaWO₄: space group I4_1/a, 12 atoms in the primitive cell, 12.92 Å³ per atom, 6.17 g/cm³", "Neighbours: Ca has 8 O (4 at 2.44 and 4 at 2.46 Å) [CaO₈ triangular dodecahedron]. W has 4 O at 1.78 Å [WO₄ tetrahedron, angles 107 to 114°]. O has 1 W at 1.78 Å and 2 Ca at 2.44 and 2.46 Å. The shortest Ca–W distance is 3.70 Å, Ca–Ca 3.85 Å and W–W 3.85 Å.", "Formation energy: −2.854 eV per atom, from fcc Ca (space group Fm-3m), bcc W (space group Im-3m) and O₂ molecules.", "Magnetism: no moments.", "r²SCAN had relaxed the crystal to 12.98 Å³ per atom.", "Band gap (r²SCANh): 5.53 eV, direct, at Γ. On this structure r²SCAN's gap is 4.67 eV, and direct."]}, "run_times": {"this_calculation": ["r²SCAN single point, 4 runs (12 atoms): from 3 s (245 k-points) to 11 s (75 k-points, spin-polarised) on 4 vCPUs, summing to 22 s.", "r²SCAN relaxation (12 atoms, 75 k-points, 4 steps): 8 s on 4 vCPUs (AMD EPYC 9R45).", "r²SCANh relaxation (12 atoms, 3×3×3 k-mesh, 4 steps): 29 s on 16 vCPUs (Intel Xeon).", "r²SCAN single point with band energies, 2 runs (12 atoms, 75 k-points): 4 s (bands at 3 k-points) and 24 s (bands at 80 k-points) on 4 vCPUs (Intel Xeon).", "r²SCANh single point with band energies (12 atoms, 32 k-points, bands at 1 k-point): 41 s on 16 vCPUs (Intel Xeon).", "Together these used 23 vCPU-minutes."]}}